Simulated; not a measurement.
{"material": "NbGa₃ on BP(110)", "family": "metallic compounds on III–V and II–VI semiconductors", "design": {"semiconductor": "BP", "face": "(110)", "contact": "NbGa3"}, "name": "NbGa₃ on BP(110)", "semiconductor": "BP", "semiconductor_face": "(110)", "contact": "NbGa3", "contact_structure": "relaxed from COD 8107412", "contact_space_group": "I4/mmm", "spin": "none, so any magnetic order is left out", "terminating_element": null, "segregated_element": null, "method": "Periodic cells of alternating semiconductor and contact, each with two interfaces and its own orientation of the contact, which takes the strain. The learned potential PET-MAD chose each cell's endings and arrangement. Our DFT code then relaxed all but the semiconductor's middle in r²SCAN (PAW, 480 eV). A barrier joins r²SCAN's Fermi level to the bulk's HSE06 band edges through the electrostatic potential in that middle, with spin–orbit coupling in the valence edge. It and the interface energy are means of the cell's two interfaces. The interface energy is against the bulk semiconductor and the strained contact, whose strain energy is the learned potential's, at the chemical potentials given, which are in the middle of any range that is left free, and against the pure element for any added atoms. That with no reservoir has each cell at the potentials that favour it least, of those that the two crystals allow. A relaxation has settled once its forces are under 0.12 eV/Å and the next step promises under 0.03 eV, or once they are under 0.35 eV/Å and two steps have gained under 0.03 eV.", "check_against_measurements": {"summary": "This method failed its comparison with measurements on such contacts. Against 47 published barriers of cleanly laid contacts on III–V crystals, nearly all pure metals and two on an antimony-covered face, it was 0.30 eV off (root mean square), and 0.19 eV too low on average. The difference between two contacts on one crystal was 0.22 eV off, which is worse than the 0.17 eV of predicting none, though the difference between two semiconductors under one metal did beat that. These compounds, the ordered alloys and interface energies are unchecked. So these values are this method's, and aren't known to be a real contact's.", "properties": {}}, "notes": ["every interface is clean and at 0 K; the search lets the outer 3 to 4 Å of each crystal mix, which for a reactive metal can take up most or all of the contact, as that may be only 11 Å thick", "the search is short and can miss the lowest arrangement, and the barriers have no image lowering or band bending", "the k-mesh is shifted to leave out the zone's centre, so states at a band's very edge aren't sampled; a negative barrier means that the Fermi level lies in the band, and its size is rough", "VASP supplied the band edges' small steps from the k-mesh to the true extrema, and the spin–orbit shift"], "electron_barrier_eV": 1.29, "hole_barrier_eV": 0.65, "hse06_band_gap_eV": 1.95, "interface_energy_J_per_m2": 1.76, "interface_energy_with_no_reservoir_J_per_m2": 1.96, "values_are": "means over the cells", "cells_without_a_result": 0, "barrier_standard_error_eV": 0.1, "barrier_standard_error_is": "from the 0.14 eV by which such a contact's cells usually scatter", "chemical_potentials_against_the_elements_eV": {"B": -0.48, "P": -0.48, "Nb": -0.69, "Ga": -0.23}, "cells": [{"contact_face": "(001)", "contact_strains_percent": [5.2, -3.9], "area_angstrom2": 72.6, "formula": "B60Ga55Nb15P60", "electron_barrier_eV": 1.26, "hole_barrier_eV": 0.69, "interface_energy_J_per_m2": 1.65, "k_mesh": [6, 2, 1], "largest_force_eV_per_angstrom": 0.072, "relaxation_settled": true, "thickest_mixed_layer_angstrom": 0.0, "contact_atoms": 70, "contact_atoms_over_3.6_angstrom_from_the_semiconductors": 50, "structure_from_the_learned_potential": {"lattice_angstrom": [[3.205, 4.532, 0.0], [-9.614, 9.064, 0.0], [-1.622, 2.252, 34.902]], "species": ["Ga", "Ga", "Ga", "Ga", "Ga", "Nb", "Nb", "Nb", "Nb", "Nb", "Ga", "Ga", "Ga", "Ga", "Ga", "Ga", "Ga", "Ga", "Ga", "Ga", "B", "B", "B", "B", "B", "P", "P", "P", "P", "P", "P", "P", "P", "P", "B", "B", "P", "B", "B", "B", "B", "P", "B", "P", "B", "P", "B", "P", "B", "P", "B", "P", "B", "P", "B", "P", "B", "P", "B", "P", "B", "P", "B", "P", "B", "P", "B", "P", "B", "P", "B", "P", "B", "P", "B", "P", "B", "P", "B", "P", "B", "P", "B", "P", "B", "P", "B", "P", "B", "P", "B", "P", "B", "P", "B", "P", "B", "P", "B", "P", "B", "P", "B", "P", "B", "P", "B", "P", "B", "P", "B", "P", "B", "P", "B", "P", "B", "P", "B", "P", "B", "B", "B", "P", "B", "P", "B", "P", "P", "P", "P", "P", "P", "P", "B", "P", "B", "B", "B", "B", "Ga", "Ga", "Ga", "Ga", "Ga", "Ga", "Ga", "Ga", "Ga", "Ga", "Nb", "Nb", "Nb", "Nb", "Nb", "Ga", "Ga", "Ga", "Ga", "Ga", "Ga", "Ga", "Ga", "Ga", "Ga", "Ga", "Ga", "Ga", "Ga", "Ga", "Nb", "Nb", "Nb", "Nb", "Nb", "Ga", "Ga", "Ga", "Ga", "Ga", "Ga", "Ga", "Ga", "Ga", "Ga", "Ga", "Ga", "Ga", "Ga", "Ga"], "cartesian_positions_angstrom": [[-4.025, 9.652, -13.362], [0.504, 6.821, -12.898], [1.07, 3.377, -13.033], [-7.877, 8.646, -12.821], [-3.379, 6.123, -12.839], [-0.382, 1.068, -13.16], [-5.637, 7.367, -13.113], [-1.7, 8.318, -13.053], [-6.339, 10.953, -13.052], [-1.248, 4.644, -13.159], [-3.563, 8.345, -11.068], [-6.684, 12.856, -11.104], [-3.039, 4.155, -11.012], [-6.094, 8.98, -10.922], [-1.403, 1.542, -10.67], [-4.469, 11.018, -10.943], [-1.459, 6.403, -10.945], [-0.027, 4.248, -10.81], [-8.213, 10.646, -10.872], [-5.086, 5.878, -10.77], [-1.57, 6.812, -8.83], [-4.771, 11.417, -8.825], [1.581, 2.239, -8.788], [-1.587, 2.287, -8.713], [-4.842, 6.742, -8.777], [-6.429, 12.421, -8.803], [-3.228, 7.825, -8.794], [0.002, 3.369, -8.68], [-3.173, 3.396, -8.77], [-6.369, 7.972, -8.764], [1.608, 5.656, -7.191], [-4.784, 10.222, -7.269], [-1.588, 5.674, -7.243], [-8.013, 10.175, -7.226], [-0.006, 0.003, -7.216], [-3.219, 9.052, -7.237], [-4.827, 5.633, -7.218], [-3.196, 4.563, -7.209], [-6.383, 9.105, -7.194], [0.007, 4.558, -7.162], [-4.792, 11.335, -5.626], [-6.397, 7.942, -5.611], [-1.601, 6.806, -5.622], [-3.199, 3.406, -5.614], [-4.814, 6.785, -5.613], [-3.215, 7.926, -5.621], [1.602, 2.257, -5.615], [-6.407, 12.453, -5.619], [-1.598, 2.268, -5.598], [0.003, 3.397, -5.591], [-6.409, 9.064, -4.006], [-4.807, 10.197, -4.006], [-3.205, 4.532, -4.006], [-1.602, 5.665, -4.006], [-3.205, 9.064, -4.006], [-4.807, 5.665, -4.006], [0.0, 0.0, -4.006], [-8.012, 10.197, -4.006], [0.0, 4.532, -4.006], [1.602, 5.665, -4.006], [-4.807, 11.33, -2.403], [-6.409, 7.931, -2.403], [-1.602, 6.798, -2.403], [-3.205, 3.399, -2.403], [-4.807, 6.798, -2.403], [-3.205, 7.931, -2.403], [1.602, 2.266, -2.403], [-6.409, 12.463, -2.403], [-1.602, 2.266, -2.403], [0.0, 3.399, -2.403], [-6.409, 9.064, -0.801], [-4.807, 10.197, -0.801], [-3.205, 4.532, -0.801], [-1.602, 5.665, -0.801], [-3.205, 9.064, -0.801], [-4.807, 5.665, -0.801], [0.0, 0.0, -0.801], [-8.012, 10.197, -0.801], [0.0, 4.532, -0.801], [1.602, 5.665, -0.801], [-4.807, 11.33, 0.801], [-6.409, 7.931, 0.801], [-1.602, 6.798, 0.801], [-3.205, 3.399, 0.801], [-4.807, 6.798, 0.801], [-3.205, 7.931, 0.801], [1.602, 2.266, 0.801], [-6.409, 12.463, 0.801], [-1.602, 2.266, 0.801], [0.0, 3.399, 0.801], [-6.409, 9.064, 2.403], [-4.807, 10.197, 2.403], [-3.205, 4.532, 2.403], [-1.602, 5.665, 2.403], [-3.205, 9.064, 2.403], [-4.807, 5.665, 2.403], [0.0, 0.0, 2.403], [-8.012, 10.197, 2.403], [0.0, 4.532, 2.403], [1.602, 5.665, 2.403], [-4.807, 11.33, 4.006], [-6.409, 7.931, 4.006], [-1.602, 6.798, 4.006], [-3.205, 3.399, 4.006], [-4.807, 6.798, 4.006], [-3.205, 7.931, 4.006], [1.602, 2.266, 4.006], [-6.409, 12.463, 4.006], [-1.602, 2.266, 4.006], [0.0, 3.399, 4.006], [-6.421, 9.048, 5.614], [-4.823, 10.188, 5.62], [-3.205, 4.532, 5.598], [-1.603, 5.661, 5.591], [-3.208, 9.07, 5.622], [-4.806, 5.67, 5.614], [0.01, 0.002, 5.626], [-8.004, 10.205, 5.612], [-0.005, 4.521, 5.615], [1.6, 5.653, 5.618], [-1.604, 6.821, 7.162], [-4.808, 6.825, 7.21], [1.619, 2.303, 7.196], [-6.44, 7.894, 7.218], [-4.833, 11.312, 7.237], [-0.01, 3.372, 7.224], [-1.617, 2.264, 7.218], [-3.2, 7.936, 7.241], [-6.396, 12.484, 7.268], [-3.208, 3.386, 7.19], [-7.984, 10.231, 8.766], [-4.786, 5.654, 8.77], [-1.611, 5.63, 8.68], [-4.843, 10.081, 8.794], [-6.458, 8.999, 8.778], [1.571, 5.617, 8.806], [-3.199, 4.55, 8.711], [-0.034, 4.499, 8.786], [-9.592, 9.145, 8.825], [-3.185, 9.07, 8.83], [-6.704, 8.124, 10.765], [-0.217, 3.828, 10.866], [-1.619, 6.517, 10.807], [-3.072, 8.656, 10.942], [-6.078, 13.281, 10.939], [-3.003, 3.809, 10.664], [-7.699, 11.248, 10.918], [-4.647, 6.405, 11.012], [1.288, 6.048, 11.105], [-5.187, 10.597, 11.066], [-2.863, 6.9, 13.155], [1.662, 4.142, 13.048], [-3.313, 10.578, 13.048], [-7.255, 9.621, 13.107], [-1.991, 3.328, 13.16], [-4.993, 8.381, 12.83], [0.119, 1.834, 12.803], [-0.545, 5.634, 13.041], [-4.314, 4.54, 12.887], [-5.639, 11.907, 13.361], [-0.838, 7.382, 15.251], [-0.192, 3.753, 15.265], [-9.18, 9.229, 15.281], [-5.325, 10.023, 15.282], [-4.687, 6.437, 15.249], [-2.446, 5.1, 15.285], [1.398, 6.012, 15.258], [-7.606, 11.427, 15.281], [-6.894, 7.822, 15.289], [-3.072, 8.726, 15.255], [-5.002, 8.277, 17.449], [-4.37, 4.639, 17.45], [-0.502, 5.567, 17.451], [0.126, 1.919, 17.45], [-5.646, 11.892, 17.45], [-2.76, 6.91, 17.45], [-2.111, 3.296, 17.452], [1.724, 4.195, 17.451], [-7.247, 9.628, 17.451], [-3.395, 10.533, 17.451], [-3.07, 8.726, 19.638], [-2.445, 5.102, 19.612], [1.398, 6.012, 19.636], [-7.605, 11.426, 19.613], [-6.896, 7.821, 19.607], [-4.686, 6.438, 19.643], [-0.837, 7.381, 19.646], [-0.194, 3.753, 19.634], [-9.181, 9.226, 19.613], [-5.324, 10.023, 19.616]]}, "structure_relaxed_in_r2scan": {"lattice_angstrom": [[3.205, 4.532, 0.0], [-9.614, 9.064, 0.0], [-1.601, 2.27, 34.88]], "species": ["Ga", "Ga", "Ga", "Ga", "Ga", "Nb", "Nb", "Nb", "Nb", "Nb", "Ga", "Ga", "Ga", "Ga", "Ga", "Ga", "Ga", "Ga", "Ga", "Ga", "B", "B", "B", "B", "B", "P", "P", "P", "P", "P", "P", "P", "P", "P", "B", "B", "P", "B", "B", "B", "B", "P", "B", "P", "B", "P", "B", "P", "B", "P", "B", "P", "B", "P", "B", "P", "B", "P", "B", "P", "B", "P", "B", "P", "B", "P", "B", "P", "B", "P", "B", "P", "B", "P", "B", "P", "B", "P", "B", "P", "B", "P", "B", "P", "B", "P", "B", "P", "B", "P", "B", "P", "B", "P", "B", "P", "B", "P", "B", "P", "B", "P", "B", "P", "B", "P", "B", "P", "B", "P", "B", "P", "B", "P", "B", "P", "B", "P", "B", "P", "B", "B", "B", "P", "B", "P", "B", "P", "P", "P", "P", "P", "P", "P", "B", "P", "B", "B", "B", "B", "Ga", "Ga", "Ga", "Ga", "Ga", "Ga", "Ga", "Ga", "Ga", "Ga", "Nb", "Nb", "Nb", "Nb", "Nb", "Ga", "Ga", "Ga", "Ga", "Ga", "Ga", "Ga", "Ga", "Ga", "Ga", "Ga", "Ga", "Ga", "Ga", "Ga", "Nb", "Nb", "Nb", "Nb", "Nb", "Ga", "Ga", "Ga", "Ga", "Ga", "Ga", "Ga", "Ga", "Ga", "Ga", "Ga", "Ga", "Ga", "Ga", "Ga"], "cartesian_positions_angstrom": [[-4.032, 9.658, -13.303], [0.454, 6.839, -12.776], [1.042, 3.297, -12.916], [-7.896, 8.671, -12.878], [-3.399, 6.072, -12.909], [-0.481, 1.018, -13.144], [-5.641, 7.374, -13.091], [-1.749, 8.304, -13.024], [-6.333, 10.956, -13.019], [-1.214, 4.625, -13.147], [-3.571, 8.318, -11.051], [-6.632, 12.864, -11.073], [-3.098, 4.251, -10.972], [-6.118, 8.943, -10.916], [-1.31, 1.563, -10.647], [-4.505, 11.011, -10.923], [-1.562, 6.416, -10.922], [-0.044, 4.374, -10.78], [-8.172, 10.571, -10.83], [-5.109, 5.908, -10.772], [-1.577, 6.825, -8.813], [-4.761, 11.422, -8.81], [1.58, 2.246, -8.79], [-1.584, 2.3, -8.725], [-4.855, 6.739, -8.764], [-6.425, 12.413, -8.786], [-3.244, 7.825, -8.774], [0.014, 3.387, -8.684], [-3.177, 3.397, -8.782], [-6.368, 7.968, -8.748], [1.612, 5.665, -7.186], [-4.782, 10.223, -7.245], [-1.59, 5.671, -7.233], [-8.015, 10.179, -7.218], [-0.006, 0.005, -7.21], [-3.228, 9.047, -7.217], [-4.833, 5.624, -7.206], [-3.196, 4.555, -7.209], [-6.38, 9.111, -7.189], [0.011, 4.563, -7.157], [-4.794, 11.338, -5.622], [-6.396, 7.942, -5.608], [-1.603, 6.803, -5.621], [-3.201, 3.405, -5.613], [-4.817, 6.782, -5.61], [-3.217, 7.919, -5.614], [1.6, 2.26, -5.613], [-6.407, 12.455, -5.615], [-1.598, 2.271, -5.597], [0.005, 3.402, -5.591], [-6.409, 9.064, -4.006], [-4.807, 10.197, -4.006], [-3.205, 4.532, -4.006], [-1.602, 5.665, -4.006], [-3.205, 9.064, -4.006], [-4.807, 5.665, -4.006], [0.0, 0.0, -4.006], [-8.012, 10.197, -4.006], [0.0, 4.532, -4.006], [1.602, 5.665, -4.006], [-4.807, 11.33, -2.403], [-6.409, 7.931, -2.403], [-1.602, 6.798, -2.403], [-3.205, 3.399, -2.403], [-4.807, 6.798, -2.403], [-3.205, 7.931, -2.403], [1.602, 2.266, -2.403], [-6.409, 12.463, -2.403], [-1.602, 2.266, -2.403], [0.0, 3.399, -2.403], [-6.409, 9.064, -0.801], [-4.807, 10.197, -0.801], [-3.205, 4.532, -0.801], [-1.602, 5.665, -0.801], [-3.205, 9.064, -0.801], [-4.807, 5.665, -0.801], [0.0, 0.0, -0.801], [-8.012, 10.197, -0.801], [0.0, 4.532, -0.801], [1.602, 5.665, -0.801], [-4.807, 11.33, 0.801], [-6.409, 7.931, 0.801], [-1.602, 6.798, 0.801], [-3.205, 3.399, 0.801], [-4.807, 6.798, 0.801], [-3.205, 7.931, 0.801], [1.602, 2.266, 0.801], [-6.409, 12.463, 0.801], [-1.602, 2.266, 0.801], [0.0, 3.399, 0.801], [-6.409, 9.064, 2.403], [-4.807, 10.197, 2.403], [-3.205, 4.532, 2.403], [-1.602, 5.665, 2.403], [-3.205, 9.064, 2.403], [-4.807, 5.665, 2.403], [0.0, 0.0, 2.403], [-8.012, 10.197, 2.403], [0.0, 4.532, 2.403], [1.602, 5.665, 2.403], [-4.807, 11.33, 4.006], [-6.409, 7.931, 4.006], [-1.602, 6.798, 4.006], [-3.205, 3.399, 4.006], [-4.807, 6.798, 4.006], [-3.205, 7.931, 4.006], [1.602, 2.266, 4.006], [-6.409, 12.463, 4.006], [-1.602, 2.266, 4.006], [0.0, 3.399, 4.006], [-6.42, 9.047, 5.61], [-4.82, 10.185, 5.614], [-3.201, 4.537, 5.598], [-1.599, 5.668, 5.591], [-3.206, 9.069, 5.621], [-4.803, 5.671, 5.614], [0.012, 0.008, 5.622], [-7.999, 10.208, 5.608], [-0.004, 4.525, 5.613], [1.603, 5.656, 5.616], [-1.592, 6.829, 7.157], [-4.8, 6.821, 7.209], [1.629, 2.312, 7.189], [-6.437, 7.889, 7.206], [-4.832, 11.312, 7.218], [-0.006, 3.38, 7.218], [-1.611, 2.27, 7.211], [-3.194, 7.936, 7.233], [-6.387, 12.488, 7.246], [-3.196, 3.399, 7.186], [-7.972, 10.233, 8.749], [-4.782, 5.664, 8.782], [-1.59, 5.652, 8.684], [-4.849, 10.09, 8.775], [-6.46, 9.004, 8.764], [1.584, 5.614, 8.787], [-3.189, 4.566, 8.726], [-0.026, 4.511, 8.79], [-9.571, 9.154, 8.81], [-3.182, 9.09, 8.813], [-6.717, 8.175, 10.772], [-0.165, 3.773, 10.831], [-1.651, 6.637, 10.78], [-3.164, 8.681, 10.922], [-6.114, 13.274, 10.923], [-2.918, 3.832, 10.65], [-7.724, 11.206, 10.918], [-4.704, 6.515, 10.972], [1.378, 6.068, 11.074], [-5.175, 10.586, 11.052], [-2.82, 6.89, 13.15], [1.675, 4.158, 13.021], [-3.354, 10.569, 13.025], [-7.245, 9.639, 13.095], [-2.087, 3.282, 13.148], [-5.004, 8.339, 12.899], [0.112, 1.872, 12.88], [-0.564, 5.562, 12.912], [-4.356, 4.571, 12.777], [-5.637, 11.924, 13.306], [-0.851, 7.361, 15.252], [-0.215, 3.756, 15.253], [-9.187, 9.197, 15.299], [-5.311, 10.064, 15.297], [-4.68, 6.418, 15.244], [-2.459, 5.085, 15.259], [1.379, 5.999, 15.252], [-7.608, 11.418, 15.262], [-6.885, 7.839, 15.264], [-3.064, 8.719, 15.241], [-4.996, 8.27, 17.442], [-4.389, 4.637, 17.442], [-0.507, 5.542, 17.443], [0.111, 1.924, 17.442], [-5.645, 11.898, 17.442], [-2.762, 6.895, 17.441], [-2.133, 3.287, 17.441], [1.72, 4.184, 17.442], [-7.247, 9.631, 17.442], [-3.399, 10.538, 17.441], [-3.061, 8.721, 19.641], [-2.456, 5.088, 19.623], [1.381, 6.002, 19.631], [-7.606, 11.419, 19.622], [-6.884, 7.841, 19.618], [-4.678, 6.421, 19.639], [-0.848, 7.364, 19.632], [-0.213, 3.757, 19.631], [-9.186, 9.199, 19.584], [-5.31, 10.066, 19.586]]}}, {"contact_face": "(110)", "contact_strains_percent": [5.8, -2.1], "area_angstrom2": 72.6, "formula": "B59Ga50Nb18P60", "electron_barrier_eV": 1.33, "hole_barrier_eV": 0.62, "interface_energy_J_per_m2": 1.86, "rough_electron_barriers_at_the_semiconductors_upper_and_lower_faces_from_the_field_in_its_middle_eV": [1.26, 1.4], "k_mesh": [6, 2, 1], "largest_force_eV_per_angstrom": 0.094, "relaxation_settled": true, "thickest_mixed_layer_angstrom": 0.0, "contact_atoms": 68, "contact_atoms_over_3.6_angstrom_from_the_semiconductors": 47, "structure_from_the_learned_potential": {"lattice_angstrom": [[3.205, 4.532, 0.0], [-9.614, 9.064, 0.0], [2.356, -4.124, 35.011]], "species": ["Ga", "Ga", "Ga", "Nb", "Nb", "Nb", "Ga", "Ga", "Ga", "Ga", "Ga", "Ga", "Nb", "Nb", "Nb", "Ga", "Ga", "Ga", "Ga", "B", "P", "P", "B", "P", "B", "P", "B", "B", "P", "P", "P", "B", "P", "B", "P", "B", "B", "P", "B", "B", "P", "B", "P", "B", "P", "B", "P", "B", "P", "B", "P", "B", "P", "B", "P", "B", "P", "B", "P", "B", "P", "B", "P", "B", "P", "B", "P", "B", "P", "B", "P", "B", "P", "B", "P", "B", "P", "B", "P", "B", "P", "B", "P", "B", "P", "B", "P", "B", "P", "B", "P", "B", "P", "B", "P", "B", "P", "B", "P", "B", "P", "B", "P", "B", "P", "B", "P", "B", "P", "B", "P", "B", "P", "B", "P", "B", "P", "B", "P", "B", "B", "P", "B", "P", "P", "B", "P", "B", "P", "B", "B", "P", "P", "P", "B", "B", "P", "P", "Ga", "Ga", "Ga", "Ga", "Nb", "Nb", "Nb", "Ga", "Ga", "Ga", "Ga", "Ga", "Ga", "Nb", "Nb", "Nb", "Ga", "Ga", "Ga", "Ga", "Ga", "Ga", "Ga", "Ga", "Ga", "Ga", "Ga", "Ga", "Nb", "Nb", "Nb", "Ga", "Ga", "Ga", "Ga", "Ga", "Ga", "Ga", "Ga", "Ga", "Nb", "Nb", "Nb", "Ga", "Ga", "Ga", "Ga", "Ga", "Ga"], "cartesian_positions_angstrom": [[-6.57, 7.718, -13.673], [0.807, 3.295, -13.556], [-1.282, 7.618, -13.571], [-4.968, 9.989, -13.568], [-0.665, 0.932, -13.436], [-2.928, 5.386, -13.427], [-7.525, 10.032, -12.427], [-5.642, 5.366, -12.274], [-3.99, 7.728, -12.249], [-1.899, 3.184, -12.142], [-5.962, 12.278, -12.173], [-0.426, 5.346, -11.798], [-6.507, 7.685, -11.036], [1.073, 3.12, -10.947], [-1.494, 7.684, -10.912], [-4.893, 9.935, -10.665], [1.92, 5.709, -10.572], [-3.627, 5.717, -10.495], [-8.135, 9.612, -10.085], [-4.755, 6.861, -8.864], [-3.163, 7.999, -8.876], [-6.413, 12.449, -8.867], [-4.788, 11.295, -8.853], [-3.189, 3.34, -8.851], [-1.577, 2.27, -8.76], [-0.026, 3.396, -8.744], [1.565, 2.27, -8.726], [-1.62, 6.829, -8.73], [-6.397, 7.891, -8.665], [-4.789, 5.686, -7.279], [-4.793, 10.187, -7.247], [-3.216, 4.525, -7.244], [-1.612, 5.649, -7.233], [-3.174, 9.1, -7.237], [1.604, 5.666, -7.211], [3.187, 4.517, -7.206], [0.009, 4.562, -7.196], [-8.018, 10.185, -7.189], [-6.402, 9.086, -7.154], [-4.803, 11.327, -5.622], [-6.402, 7.924, -5.589], [-1.607, 6.796, -5.615], [-3.209, 3.399, -5.624], [-4.793, 6.8, -5.629], [-3.195, 7.946, -5.63], [1.597, 2.272, -5.593], [-6.409, 12.455, -5.609], [-1.6, 2.268, -5.605], [-0.003, 3.406, -5.606], [-6.409, 9.064, -4.006], [-4.807, 10.197, -4.006], [-3.205, 4.532, -4.006], [-1.602, 5.665, -4.006], [-3.205, 9.064, -4.006], [-4.807, 5.665, -4.006], [0.0, 0.0, -4.006], [-8.012, 10.197, -4.006], [0.0, 4.532, -4.006], [1.602, 5.665, -4.006], [-4.807, 11.33, -2.403], [-6.409, 7.931, -2.403], [-1.602, 6.798, -2.403], [-3.205, 3.399, -2.403], [-4.807, 6.798, -2.403], [-3.205, 7.931, -2.403], [1.602, 2.266, -2.403], [-6.409, 12.463, -2.403], [-1.602, 2.266, -2.403], [0.0, 3.399, -2.403], [-6.409, 9.064, -0.801], [-4.807, 10.197, -0.801], [-3.205, 4.532, -0.801], [-1.602, 5.665, -0.801], [-3.205, 9.064, -0.801], [-4.807, 5.665, -0.801], [0.0, 0.0, -0.801], [-8.012, 10.197, -0.801], [0.0, 4.532, -0.801], [1.602, 5.665, -0.801], [-4.807, 11.33, 0.801], [-6.409, 7.931, 0.801], [-1.602, 6.798, 0.801], [-3.205, 3.399, 0.801], [-4.807, 6.798, 0.801], [-3.205, 7.931, 0.801], [1.602, 2.266, 0.801], [-6.409, 12.463, 0.801], [-1.602, 2.266, 0.801], [0.0, 3.399, 0.801], [-6.409, 9.064, 2.403], [-4.807, 10.197, 2.403], [-3.205, 4.532, 2.403], [-1.602, 5.665, 2.403], [-3.205, 9.064, 2.403], [-4.807, 5.665, 2.403], [0.0, 0.0, 2.403], [-8.012, 10.197, 2.403], [0.0, 4.532, 2.403], [1.602, 5.665, 2.403], [-4.807, 11.33, 4.006], [-6.409, 7.931, 4.006], [-1.602, 6.798, 4.006], [-3.205, 3.399, 4.006], [-4.807, 6.798, 4.006], [-3.205, 7.931, 4.006], [1.602, 2.266, 4.006], [-6.409, 12.463, 4.006], [-1.602, 2.266, 4.006], [0.0, 3.399, 4.006], [-6.402, 9.055, 5.642], [-4.805, 10.199, 5.608], [-3.221, 4.543, 5.612], [-1.601, 5.655, 5.59], [-3.206, 9.061, 5.63], [-4.824, 5.674, 5.645], [-0.009, -0.005, 5.609], [-8.011, 10.18, 5.626], [0.005, 4.536, 5.579], [1.6, 5.67, 5.588], [-1.604, 2.324, 7.135], [-4.799, 11.368, 7.181], [0.01, 3.392, 7.167], [-1.596, 6.762, 7.187], [-3.197, 7.882, 7.215], [-3.222, 3.395, 7.215], [1.57, 2.25, 7.224], [-6.447, 12.449, 7.246], [-4.803, 6.8, 7.275], [-6.402, 7.954, 7.302], [0.076, 4.531, 8.682], [-0.085, 0.106, 8.694], [1.558, 5.729, 8.705], [-4.983, 10.338, 8.78], [-1.516, 5.55, 8.748], [-3.156, 4.526, 8.774], [-6.486, 9.134, 8.902], [-8.14, 10.213, 8.916], [-4.585, 5.784, 9.003], [-3.127, 8.736, 9.432], [0.877, 3.67, 10.501], [-0.701, 7.952, 10.535], [-6.674, 7.963, 10.717], [-0.396, 1.262, 10.856], [-2.693, 5.97, 10.858], [-4.908, 10.201, 11.096], [-5.988, 12.521, 11.877], [-1.527, 3.615, 11.948], [-5.409, 5.783, 11.994], [0.087, 5.876, 12.036], [-7.484, 10.32, 12.106], [-3.753, 8.054, 12.13], [1.096, 3.573, 13.35], [-1.006, 8.143, 13.369], [-6.343, 8.1, 13.501], [-2.588, 5.86, 13.486], [-0.482, 1.284, 13.5], [-4.796, 10.415, 13.666], [-5.276, 5.843, 14.691], [-7.471, 10.35, 14.755], [0.045, 5.843, 14.698], [-3.713, 8.102, 14.825], [-5.854, 12.647, 14.781], [-1.554, 3.573, 14.71], [-1.031, 8.111, 16.037], [-6.381, 8.106, 16.146], [1.094, 3.558, 16.061], [-4.784, 10.373, 16.258], [-0.513, 1.297, 16.172], [-2.622, 5.836, 16.143], [-3.694, 8.111, 17.471], [-5.859, 12.635, 17.468], [-1.572, 3.561, 17.414], [-5.311, 5.835, 17.411], [-7.454, 10.372, 17.5], [0.038, 5.831, 17.431], [-2.632, 5.849, 18.797], [-4.792, 10.392, 18.906], [-0.514, 1.279, 18.871], [-6.378, 8.118, 18.799], [1.077, 3.553, 18.759], [-1.019, 8.105, 18.71], [-5.315, 5.847, 20.025], [-7.471, 10.379, 20.198], [0.03, 5.815, 20.097], [-3.731, 8.111, 20.189], [-5.856, 12.634, 20.231], [-1.563, 3.56, 20.131]]}, "structure_relaxed_in_r2scan": {"lattice_angstrom": [[3.205, 4.532, 0.0], [-9.614, 9.064, 0.0], [2.306, -4.088, 34.863]], "species": ["Ga", "Ga", "Ga", "Nb", "Nb", "Nb", "Ga", "Ga", "Ga", "Ga", "Ga", "Ga", "Nb", "Nb", "Nb", "Ga", "Ga", "Ga", "Ga", "B", "P", "P", "B", "P", "B", "P", "B", "B", "P", "P", "P", "B", "P", "B", "P", "B", "B", "P", "B", "B", "P", "B", "P", "B", "P", "B", "P", "B", "P", "B", "P", "B", "P", "B", "P", "B", "P", "B", "P", "B", "P", "B", "P", "B", "P", "B", "P", "B", "P", "B", "P", "B", "P", "B", "P", "B", "P", "B", "P", "B", "P", "B", "P", "B", "P", "B", "P", "B", "P", "B", "P", "B", "P", "B", "P", "B", "P", "B", "P", "B", "P", "B", "P", "B", "P", "B", "P", "B", "P", "B", "P", "B", "P", "B", "P", "B", "P", "B", "P", "B", "B", "P", "B", "P", "P", "B", "P", "B", "P", "B", "B", "P", "P", "P", "B", "B", "P", "P", "Ga", "Ga", "Ga", "Ga", "Nb", "Nb", "Nb", "Ga", "Ga", "Ga", "Ga", "Ga", "Ga", "Nb", "Nb", "Nb", "Ga", "Ga", "Ga", "Ga", "Ga", "Ga", "Ga", "Ga", "Ga", "Ga", "Ga", "Ga", "Nb", "Nb", "Nb", "Ga", "Ga", "Ga", "Ga", "Ga", "Ga", "Ga", "Ga", "Ga", "Nb", "Nb", "Nb", "Ga", "Ga", "Ga", "Ga", "Ga", "Ga"], "cartesian_positions_angstrom": [[-6.512, 7.764, -13.605], [0.805, 3.379, -13.492], [-1.235, 7.679, -13.51], [-4.912, 10.04, -13.53], [-0.575, 0.985, -13.37], [-2.854, 5.432, -13.44], [-7.397, 10.141, -12.354], [-5.604, 5.376, -12.175], [-3.95, 7.75, -12.134], [-1.921, 3.208, -12.169], [-5.916, 12.292, -12.155], [-0.562, 5.321, -11.63], [-6.512, 7.698, -11.02], [1.126, 3.223, -10.923], [-1.467, 7.715, -10.902], [-4.938, 9.94, -10.634], [1.755, 5.842, -10.627], [-3.614, 5.731, -10.442], [-8.344, 9.613, -10.187], [-4.729, 6.864, -8.826], [-3.156, 8.016, -8.822], [-6.431, 12.411, -8.855], [-4.791, 11.296, -8.852], [-3.212, 3.376, -8.789], [-1.604, 2.313, -8.747], [-0.028, 3.402, -8.706], [1.515, 2.252, -8.728], [-1.633, 6.828, -8.733], [-6.404, 7.902, -8.663], [-4.79, 5.7, -7.233], [-4.792, 10.187, -7.233], [-3.215, 4.55, -7.211], [-1.61, 5.662, -7.221], [-3.171, 9.112, -7.208], [1.599, 5.669, -7.206], [3.178, 4.509, -7.2], [0.005, 4.57, -7.173], [-8.029, 10.166, -7.183], [-6.401, 9.086, -7.151], [-4.807, 11.329, -5.621], [-6.402, 7.926, -5.589], [-1.607, 6.798, -5.611], [-3.212, 3.401, -5.616], [-4.793, 6.81, -5.613], [-3.192, 7.951, -5.619], [1.592, 2.263, -5.597], [-6.415, 12.448, -5.606], [-1.601, 2.273, -5.604], [0.0, 3.407, -5.602], [-6.409, 9.064, -4.006], [-4.807, 10.197, -4.006], [-3.205, 4.532, -4.006], [-1.602, 5.665, -4.006], [-3.205, 9.064, -4.006], [-4.807, 5.665, -4.006], [0.0, 0.0, -4.006], [-8.012, 10.197, -4.006], [0.0, 4.532, -4.006], [1.602, 5.665, -4.006], [-4.807, 11.33, -2.403], [-6.409, 7.931, -2.403], [-1.602, 6.798, -2.403], [-3.205, 3.399, -2.403], [-4.807, 6.798, -2.403], [-3.205, 7.931, -2.403], [1.602, 2.266, -2.403], [-6.409, 12.463, -2.403], [-1.602, 2.266, -2.403], [0.0, 3.399, -2.403], [-6.409, 9.064, -0.801], [-4.807, 10.197, -0.801], [-3.205, 4.532, -0.801], [-1.602, 5.665, -0.801], [-3.205, 9.064, -0.801], [-4.807, 5.665, -0.801], [0.0, 0.0, -0.801], [-8.012, 10.197, -0.801], [0.0, 4.532, -0.801], [1.602, 5.665, -0.801], [-4.807, 11.33, 0.801], [-6.409, 7.931, 0.801], [-1.602, 6.798, 0.801], [-3.205, 3.399, 0.801], [-4.807, 6.798, 0.801], [-3.205, 7.931, 0.801], [1.602, 2.266, 0.801], [-6.409, 12.463, 0.801], [-1.602, 2.266, 0.801], [0.0, 3.399, 0.801], [-6.409, 9.064, 2.403], [-4.807, 10.197, 2.403], [-3.205, 4.532, 2.403], [-1.602, 5.665, 2.403], [-3.205, 9.064, 2.403], [-4.807, 5.665, 2.403], [0.0, 0.0, 2.403], [-8.012, 10.197, 2.403], [0.0, 4.532, 2.403], [1.602, 5.665, 2.403], [-4.807, 11.33, 4.006], [-6.409, 7.931, 4.006], [-1.602, 6.798, 4.006], [-3.205, 3.399, 4.006], [-4.807, 6.798, 4.006], [-3.205, 7.931, 4.006], [1.602, 2.266, 4.006], [-6.409, 12.463, 4.006], [-1.602, 2.266, 4.006], [0.0, 3.399, 4.006], [-6.402, 9.064, 5.631], [-4.801, 10.198, 5.602], [-3.218, 4.554, 5.608], [-1.598, 5.66, 5.592], [-3.203, 9.065, 5.613], [-4.822, 5.675, 5.636], [-0.008, -0.005, 5.61], [-8.014, 10.182, 5.619], [0.003, 4.543, 5.572], [1.601, 5.672, 5.588], [-1.613, 2.343, 7.114], [-4.787, 11.379, 7.154], [0.006, 3.391, 7.152], [-1.587, 6.787, 7.171], [-3.194, 7.894, 7.197], [-3.219, 3.417, 7.209], [1.576, 2.263, 7.201], [-6.436, 12.44, 7.231], [-4.802, 6.813, 7.249], [-6.399, 7.964, 7.28], [0.068, 4.554, 8.649], [-0.066, 0.109, 8.654], [1.588, 5.704, 8.657], [-4.955, 10.359, 8.75], [-1.515, 5.587, 8.722], [-3.145, 4.558, 8.782], [-6.479, 9.178, 8.872], [-8.13, 10.234, 8.86], [-4.595, 5.81, 8.979], [-3.122, 8.734, 9.409], [0.951, 3.817, 10.553], [-0.637, 7.916, 10.51], [-6.7, 8.011, 10.671], [-0.378, 1.428, 10.814], [-2.702, 6.062, 10.825], [-4.915, 10.275, 11.06], [-5.955, 12.657, 11.802], [-1.518, 3.712, 11.936], [-5.376, 5.867, 11.97], [0.081, 5.933, 11.996], [-7.466, 10.453, 12.047], [-3.7, 8.168, 12.081], [1.133, 3.647, 13.349], [-1.026, 8.224, 13.37], [-6.341, 8.202, 13.427], [-2.586, 5.926, 13.419], [-0.485, 1.392, 13.418], [-4.782, 10.504, 13.583], [-5.258, 5.935, 14.662], [-7.446, 10.433, 14.709], [0.054, 5.91, 14.648], [-3.682, 8.194, 14.757], [-5.822, 12.738, 14.68], [-1.559, 3.65, 14.664], [-0.989, 8.186, 16.006], [-6.365, 8.213, 16.075], [1.11, 3.641, 16.02], [-4.735, 10.468, 16.168], [-0.483, 1.374, 16.073], [-2.604, 5.925, 16.068], [-3.669, 8.199, 17.389], [-5.836, 12.717, 17.366], [-1.544, 3.638, 17.348], [-5.283, 5.922, 17.354], [-7.427, 10.455, 17.43], [0.063, 5.904, 17.378], [-2.601, 5.925, 18.704], [-4.783, 10.487, 18.812], [-0.482, 1.351, 18.746], [-6.341, 8.197, 18.717], [1.107, 3.631, 18.692], [-1.0, 8.19, 18.655], [-5.294, 5.937, 19.968], [-7.466, 10.466, 20.12], [0.069, 5.91, 20.033], [-3.704, 8.189, 20.075], [-5.86, 12.69, 20.102], [-1.536, 3.632, 20.063]]}}], "notes_on_the_results": {"notes": ["the search could add or remove atoms at the chemical potentials given, as if from a reservoir, and the interface energy includes what that gained; had the two crystals been their only source, with pure elements left over, the same cells would give 1.96 J/m², or less if those elements reacted in turn"]}, "run_times": ["structure search with the learned potential PET-MAD, 2 runs (187 to 190 atoms): 650 to 1,096 s each on 16 vCPUs (AMD EPYC, Intel Xeon).", "r²SCAN relaxation in our DFT code, 2 runs (187 to 190 atoms): 148 to 197 s each on 16 vCPUs (AMD EPYC).", "r²SCAN single point in our DFT code (190 atoms): 721 s on 16 vCPUs (AMD EPYC).", "r²SCAN single point in our DFT code (187 atoms): 123 s on 16 vCPUs (AMD EPYC)."]}